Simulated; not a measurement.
{"formula": "TiRh3", "space_group": "P6_3/mmc", "property": "optical response and colour of a metal", "method": {"name": "r²SCAN", "program": "dft", "known_error": "In our tests on 21 metals, its reflectance near 633 nm missed the measured one by 4 percentage points in the median, but by 19 to 28 in copper, TiN and AuAl₂, and in an earlier test by 38 in VN."}, "notes": ["The spectrum is that of independent particles, without local fields or spin–orbit coupling. The free electrons' damping isn't calculated, but taken as 0.1 eV. The transitions between bands are smeared by 0.1 eV, and their lifetimes, which would smooth peaks and dips, are left out.", "A reflectance is a flat surface's at normal incidence, and the colour is that of its mirror reflection in daylight. They and ε are means over polarisations. The film is free-standing and has that mean ε, and the sunlight is AM1.5G. The sphere is far smaller than the wavelength, and a value for a range is a mean over photon energy.", "The lowest plasmon is taken as the first energy at which ε₁ rises through zero with an ε₂ under 2, or under 5 if that zero is sharp. The strongest peak of energy loss can lie far higher. Over 8 eV ε₁ often grazes zero, so the plasmon can be many eV wide, and another zero could have counted. Its energy hasn't been tested against measurement."], "values": {"unscreened_plasma_energy_of_free_electrons_eV": 5.16, "least_unscreened_plasma_energy_over_polarisations_eV": 4.85, "polarisation_of_plasmon_and_onset": "along c", "lowest_plasmon_eV": 10.23, "interband_onset_eV": null, "reflectance_percent": {"450 nm": 70, "550 nm": 67, "633 nm": 60, "650 nm": 60}, "permittivity_at_633_nm": {"ε1": 20, "ε2": 40}, "interband_ε2": {"0.5 eV": 51, "0.75 eV": 45, "1 eV": 38, "1.25 eV": 33, "1.5 eV": 38, "2 eV": 42, "3 eV": 34, "5 eV": 7.5}, "colour_CIELAB": {"L*": 85, "a*": -2, "b*": -4, "C*": 4}, "sunlight_absorbed_by_an_opaque_piece_percent": 35, "daylight_through_a_10_nm_film_percent": 7, "width_of_hyperbolic_range_eV": 0.0, "absorption_of_a_small_sphere_in_water_um2_per_um3": {"400 to 700 nm": 5.5, "700 to 1350 nm": 3.2}, "mean_interband_ε2_from_800_to_2500_nm": 39}, "structure": {"cell": {"a": 5.461, "c": 4.332}, "sites": [["Ti", "2c", "1/3", "2/3", 0.25], ["Rh", "6h", 0.8339, 0.6678, 0.25]], "relaxed_in": "r²SCAN", "starting_structure": "a calculated one from the Open Quantum Materials Database"}, "ground_state": {"method": "r²SCAN", "program": "dft", "energy_above_hull_meV_per_atom": 23, "magnetic_order": "none"}, "notes_on_the_results": {"notes": ["The free electrons' plasma energy is 5.16 eV (4.8 across c and 5.7 along c). The plasmon is given for light polarised along c, where the crystal conducts best. That polarisation's ε₁ first rises through zero at 1.05 eV, but with an ε₂ of 34 that is too damped to count as a plasmon. The lowest zero that is sharp, or has little loss, is the plasmon at 10.23 eV.", "Up to 8 eV, the mean ε₂ of the transitions between bands has a local peak of 55 at 2.2 eV. For light polarised along c, the ε₂ of the transitions between bands is already over 1 at 0.3 eV, the lowest energy that is looked at, so no onset is given. A clear window, in which it stays under 1 just above the plasmon, is looked for only where the plasmon lies under 5 eV.", "At 633 nm, depending on the polarisation, it reflects 61% across c and 59% along c, a contrast of 2 points.", "The absorption of a small sphere of it in water has no strong, clear peak between 0.5 and 5 eV, but rises to 50 μm² per μm³ by 5 eV. The sphere's plasmon needs ε₁ near −3.5 and a small ε₂.", "From 0.88 eV to 1.05 eV, ε₁ is negative for one polarisation and positive for another, and that is the widest of several such stretches. But to count as hyperbolic it has to be larger in size than ε₂ in both, and no such range is 0.05 eV wide. Within that stretch it comes nearest at 1.00 eV, where ε is 3.7 + 43i across c and −6.0 + 37i along c.", "The remaining notes are on the crystal's structure and ground state.", "The crystal lies 23 meV per atom above another structure of this formula, a measured one (COD 1537861) in space group Pm-3m."]}, "run_times": {"this_property": ["r²SCAN single point with independent-particle optics (8 atoms, 640 k-points, 141 bands, k·p interpolation between the k-points): 1.7 min on 4 vCPUs (AMD EPYC)."]}}